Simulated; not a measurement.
{"series": "A free film of GaN, about 1.5 nm thick, at its crystal's own lattice, bare", "what_changes": "the phase and its face", "about": "These values are gathered from the members' own records, and the series may have further members that aren't given here. A pair of members is compared in the methods that have both. The methods disagree on it if two put it in opposite orders, each by more than any stated margin, and it's otherwise too close to tell if one is within that margin. Signs are counted likewise. A percentage is null where the mean size is within the margin. Agreement between methods doesn't show that they're right.", "quantities": [{"quantity": "the mean surface energy of its two faces, in J/m²", "methods_and_checks": ["Single points, in VASP unless another code is named, on r²SCAN+rVV10 structures that the learned potential PET-MAD searched, at 0 K with static nuclei. One-shot HSE06 is HSE06's energy and levels on r²SCAN+rVV10's orbitals, without self-consistency. r²SCAN+rVV10's bare surface energies, as means over Wulff shapes, against 17 measured on oxides, nearly all by calorimetry on powders: 28% off on average (our mark is 25%), and 7 are too large in size; the changes between them are 79% off (mark 50%), and 37 of 49 go the right way. This missed our marks. The measurements disagree too: monoclinic ZrO2 has 3.45 J/m² by its heat of solution (Radha et al., 2009), and 1.93 by that of adsorbing water (Drazin and Castro, 2015). r²SCAN+rVV10's shifts of the outer atoms, against 18 from diffraction on TiO2, Al2O3, MgO and ZnO: 64% off on average (our mark is 40%), and 12 are too large in size; 16 of 18 have the right sign. This missed our marks. A search with twice the effort, from another seed, found a lower form, by over 0.02 J/m², in 0 of 40 bare films that keep their phase. The largest gain was 0.00 J/m², or 0% of their mean surface energy. The records give the forms so found, but a film with no such start may have missed as much."], "members": [{"member": "body-centred tetragonal (P4₂/mnm), (100) with 6 layers (1.6 nm)", "r²SCAN+rVV10": 1.49, "r²SCAN": 1.295, "PBEsol": 1.211, "LDA": 1.327, "one-shot HSE06": 1.201}, {"member": "layered hexagonal (P6₃/mmc), (0001) with 6 layers (1.3 nm)", "r²SCAN+rVV10": 0.64, "r²SCAN": 0.41, "PBEsol": 0.398, "LDA": 0.527, "one-shot HSE06": 0.319, "HSE06": 0.319}, {"member": "rock salt (Fm-3m), (100) with 8 layers (1.7 nm)", "r²SCAN+rVV10": 1.402, "r²SCAN": 1.093, "PBEsol": 1.047, "LDA": 1.251, "one-shot HSE06": 1.024}, {"member": "rock salt (Fm-3m), (110) with 10 layers (1.5 nm)", "note": "A film that we count as having left this phase is 1.18 J/m² lower in r²SCAN+rVV10. Any faces with which it leaves its phase are passed over, so its faces needn't be those that it has at other thicknesses.", "r²SCAN+rVV10": 2.362, "r²SCAN": 2.048, "PBEsol": 1.921, "LDA": 2.103, "one-shot HSE06": 2.073}, {"member": "wurtzite (P6₃mc), (0001) with 6 layers (1.6 nm)", "note": "Its faces have over 11 μC/cm² of uncancelled charge. The gap of the film is closed in r²SCAN+rVV10, so electrons may have moved between its faces or into empty states. Its k-mesh is then too coarse, so its energies and the vacuum's step are unsure, and no band edge is given."}, {"member": "wurtzite (P6₃mc), (10-10) with 6 layers (1.7 nm)", "r²SCAN+rVV10": 2.096, "r²SCAN": 1.876, "PBEsol": 1.771, "LDA": 1.916, "one-shot HSE06": 1.791}, {"member": "wurtzite (P6₃mc), (11-20) with 10 layers (1.6 nm)", "r²SCAN+rVV10": 2.192, "r²SCAN": 1.963, "PBEsol": 1.864, "LDA": 2.041, "one-shot HSE06": 1.874}, {"member": "zinc blende (F-43m), (110) with 10 layers (1.6 nm)", "r²SCAN+rVV10": 2.259, "r²SCAN": 2.029, "PBEsol": 1.938, "LDA": 2.122, "one-shot HSE06": 1.937, "PBEsol in Quantum ESPRESSO": 1.944}], "agreement": {"margin": 0.02, "all methods": {"on_each_member's_sign": {"agree": 7, "disagree": 0}, "on_each_pair's_order": {"agree": 20, "disagree": 0, "too_close_to_tell": 1}}, "r²SCAN against r²SCAN+rVV10": {"on_each_member's_sign": {"agree": 7, "disagree": 0}, "on_each_pair's_order": {"agree": 20, "disagree": 0, "too_close_to_tell": 1}, "mean_difference": -0.247, "mean_absolute_difference_as_percent_of_the_mean_size": 13.9, "mean_absolute_difference_in_changes_between_members_as_percent_of_their_mean_size": 7.1}, "PBEsol against r²SCAN+rVV10": {"on_each_member's_sign": {"agree": 7, "disagree": 0}, "on_each_pair's_order": {"agree": 20, "disagree": 0, "too_close_to_tell": 1}, "mean_difference": -0.327, "mean_absolute_difference_as_percent_of_the_mean_size": 18.4, "mean_absolute_difference_in_changes_between_members_as_percent_of_their_mean_size": 10.0}, "LDA against r²SCAN+rVV10": {"on_each_member's_sign": {"agree": 7, "disagree": 0}, "on_each_pair's_order": {"agree": 20, "disagree": 0, "too_close_to_tell": 1}, "mean_difference": -0.165, "mean_absolute_difference_as_percent_of_the_mean_size": 9.3, "mean_absolute_difference_in_changes_between_members_as_percent_of_their_mean_size": 7.1}, "one-shot HSE06 against r²SCAN+rVV10": {"on_each_member's_sign": {"agree": 7, "disagree": 0}, "on_each_pair's_order": {"agree": 21, "disagree": 0}, "mean_difference": -0.317, "mean_absolute_difference_as_percent_of_the_mean_size": 17.9, "mean_absolute_difference_in_changes_between_members_as_percent_of_their_mean_size": 4.6}}}, {"quantity": "the film's energy over the compound's usual crystal, in meV per cation", "methods_and_checks": ["Single points, in VASP unless another code is named, on r²SCAN+rVV10 structures that the learned potential PET-MAD searched, at 0 K with static nuclei. One-shot HSE06 is HSE06's energy and levels on r²SCAN+rVV10's orbitals, without self-consistency. r²SCAN+rVV10's bare surface energies, as means over Wulff shapes, against 17 measured on oxides, nearly all by calorimetry on powders: 28% off on average (our mark is 25%), and 7 are too large in size; the changes between them are 79% off (mark 50%), and 37 of 49 go the right way. This missed our marks. The measurements disagree too: monoclinic ZrO2 has 3.45 J/m² by its heat of solution (Radha et al., 2009), and 1.93 by that of adsorbing water (Drazin and Castro, 2015). r²SCAN+rVV10's shifts of the outer atoms, against 18 from diffraction on TiO2, Al2O3, MgO and ZnO: 64% off on average (our mark is 40%), and 12 are too large in size; 16 of 18 have the right sign. This missed our marks. A search with twice the effort, from another seed, found a lower form, by over 0.02 J/m², in 0 of 40 bare films that keep their phase. The largest gain was 0.00 J/m², or 0% of their mean surface energy. The records give the forms so found, but a film with no such start may have missed as much."], "members": [{"member": "body-centred tetragonal (P4₂/mnm), (100) with 6 layers (1.6 nm)", "r²SCAN+rVV10": 396.1, "r²SCAN": 347.7, "PBEsol": 333.7, "LDA": 365.7, "one-shot HSE06": 321.9}, {"member": "layered hexagonal (P6₃/mmc), (0001) with 6 layers (1.3 nm)", "r²SCAN+rVV10": 618.1, "r²SCAN": 579.3, "PBEsol": 549.6, "LDA": 591.1, "one-shot HSE06": 557.8, "HSE06": 556.4}, {"member": "rock salt (Fm-3m), (100) with 8 layers (1.7 nm)", "r²SCAN+rVV10": 1062.4, "r²SCAN": 1081.1, "PBEsol": 1018.5, "LDA": 1046.1, "one-shot HSE06": 1113.8}, {"member": "rock salt (Fm-3m), (110) with 10 layers (1.5 nm)", "note": "A film that we count as having left this phase is 1.18 J/m² lower in r²SCAN+rVV10. Any faces with which it leaves its phase are passed over, so its faces needn't be those that it has at other thicknesses.", "r²SCAN+rVV10": 1238.7, "r²SCAN": 1251.0, "PBEsol": 1174.8, "LDA": 1202.7, "one-shot HSE06": 1297.2}, {"member": "wurtzite (P6₃mc), (0001) with 6 layers (1.6 nm)", "note": "Its faces have over 11 μC/cm² of uncancelled charge. The gap of the film is closed in r²SCAN+rVV10, so electrons may have moved between its faces or into empty states. Its k-mesh is then too coarse, so its energies and the vacuum's step are unsure, and no band edge is given.", "r²SCAN+rVV10": 640.7, "r²SCAN": 602.4, "PBEsol": 563.6, "LDA": 588.9}, {"member": "wurtzite (P6₃mc), (10-10) with 6 layers (1.7 nm)", "r²SCAN+rVV10": 360.2, "r²SCAN": 322.4, "PBEsol": 304.4, "LDA": 329.2, "one-shot HSE06": 307.9}, {"member": "wurtzite (P6₃mc), (11-20) with 10 layers (1.6 nm)", "r²SCAN+rVV10": 391.5, "r²SCAN": 350.7, "PBEsol": 333.0, "LDA": 364.6, "one-shot HSE06": 334.8}, {"member": "zinc blende (F-43m), (110) with 10 layers (1.6 nm)", "r²SCAN+rVV10": 417.4, "r²SCAN": 376.6, "PBEsol": 358.3, "LDA": 390.9, "one-shot HSE06": 364.3}], "agreement": {"margin": 3.0, "all methods": {"on_each_member's_sign": {"agree": 8, "disagree": 0}, "on_each_pair's_order": {"agree": 26, "disagree": 1, "too_close_to_tell": 1}}, "r²SCAN against r²SCAN+rVV10": {"on_each_member's_sign": {"agree": 8, "disagree": 0}, "on_each_pair's_order": {"agree": 27, "disagree": 0, "too_close_to_tell": 1}, "mean_difference": -26.7, "mean_absolute_difference_as_percent_of_the_mean_size": 5.4, "mean_absolute_difference_in_changes_between_members_as_percent_of_their_mean_size": 7.1}, "PBEsol against r²SCAN+rVV10": {"on_each_member's_sign": {"agree": 8, "disagree": 0}, "on_each_pair's_order": {"agree": 27, "disagree": 0, "too_close_to_tell": 1}, "mean_difference": -61.2, "mean_absolute_difference_as_percent_of_the_mean_size": 9.5, "mean_absolute_difference_in_changes_between_members_as_percent_of_their_mean_size": 3.0}, "LDA against r²SCAN+rVV10": {"on_each_member's_sign": {"agree": 8, "disagree": 0}, "on_each_pair's_order": {"agree": 26, "disagree": 0, "too_close_to_tell": 2}, "mean_difference": -30.7, "mean_absolute_difference_as_percent_of_the_mean_size": 4.8, "mean_absolute_difference_in_changes_between_members_as_percent_of_their_mean_size": 3.0}, "one-shot HSE06 against r²SCAN+rVV10": {"on_each_member's_sign": {"agree": 7, "disagree": 0}, "on_each_pair's_order": {"agree": 20, "disagree": 1}, "mean_difference": -26.7, "mean_absolute_difference_as_percent_of_the_mean_size": 9.1, "mean_absolute_difference_in_changes_between_members_as_percent_of_their_mean_size": 14.9}}}, {"quantity": "the film's gap, in eV", "methods_and_checks": ["Single points, in VASP unless another code is named, on r²SCAN+rVV10 structures that the learned potential PET-MAD searched, at 0 K with static nuclei. One-shot HSE06 is HSE06's energy and levels on r²SCAN+rVV10's orbitals, without self-consistency. The crystals' ionisation energies in HSE06, one-shot or self-consistent, against 9 from photoemission on oxides and GaN: 7% off on average (our mark is 10%), and 3 are too large in size; the changes between them are 71% off (mark 50%), and 24 of 27 go the right way. This missed our marks. A search with twice the effort, from another seed, found a lower form, by over 0.02 J/m², in 0 of 40 bare films that keep their phase. The largest gain was 0.00 J/m², or 0% of their mean surface energy. The records give the forms so found, but a film with no such start may have missed as much. One-shot gaps are wider than self-consistent ones by 10% in TiO2, 32% in CeO2, and within 5% of them in our other compounds that had both."], "members": [{"member": "body-centred tetragonal (P4₂/mnm), (100) with 6 layers (1.6 nm)", "r²SCAN+rVV10": 2.24, "one-shot HSE06": 3.1}, {"member": "layered hexagonal (P6₃/mmc), (0001) with 6 layers (1.3 nm)", "r²SCAN+rVV10": 2.09, "one-shot HSE06": 2.89, "HSE06": 2.92}, {"member": "rock salt (Fm-3m), (100) with 8 layers (1.7 nm)", "r²SCAN+rVV10": 0.59, "one-shot HSE06": 1.29}, {"member": "rock salt (Fm-3m), (110) with 10 layers (1.5 nm)", "note": "A film that we count as having left this phase is 1.18 J/m² lower in r²SCAN+rVV10. Any faces with which it leaves its phase are passed over, so its faces needn't be those that it has at other thicknesses.", "r²SCAN+rVV10": 0.37, "one-shot HSE06": 1.16}, {"member": "wurtzite (P6₃mc), (0001) with 6 layers (1.6 nm)", "note": "Its faces have over 11 μC/cm² of uncancelled charge. The gap of the film is closed in r²SCAN+rVV10, so electrons may have moved between its faces or into empty states. Its k-mesh is then too coarse, so its energies and the vacuum's step are unsure, and no band edge is given."}, {"member": "wurtzite (P6₃mc), (10-10) with 6 layers (1.7 nm)", "r²SCAN+rVV10": 1.97, "one-shot HSE06": 2.86}, {"member": "wurtzite (P6₃mc), (11-20) with 10 layers (1.6 nm)", "r²SCAN+rVV10": 2.17, "one-shot HSE06": 3.05}, {"member": "zinc blende (F-43m), (110) with 10 layers (1.6 nm)", "r²SCAN+rVV10": 1.91, "one-shot HSE06": 2.78}], "agreement": {"margin": 0.05, "all methods": {"on_each_member's_sign": {"agree": 7, "disagree": 0}, "on_each_pair's_order": {"agree": 19, "disagree": 0, "too_close_to_tell": 2}}, "one-shot HSE06 against r²SCAN+rVV10": {"on_each_member's_sign": {"agree": 7, "disagree": 0}, "on_each_pair's_order": {"agree": 19, "disagree": 0, "too_close_to_tell": 2}, "mean_difference": 0.827, "mean_absolute_difference_as_percent_of_the_mean_size": 51.1, "mean_absolute_difference_in_changes_between_members_as_percent_of_their_mean_size": 9.2}}}, {"quantity": "the crystal's ionisation energy through the film's faces, as their mean, in eV", "methods_and_checks": ["Single points, in VASP unless another code is named, on r²SCAN+rVV10 structures that the learned potential PET-MAD searched, at 0 K with static nuclei. One-shot HSE06 is HSE06's energy and levels on r²SCAN+rVV10's orbitals, without self-consistency. The crystals' ionisation energies in HSE06, one-shot or self-consistent, against 9 from photoemission on oxides and GaN: 7% off on average (our mark is 10%), and 3 are too large in size; the changes between them are 71% off (mark 50%), and 24 of 27 go the right way. This missed our marks. A search with twice the effort, from another seed, found a lower form, by over 0.02 J/m², in 0 of 40 bare films that keep their phase. The largest gain was 0.00 J/m², or 0% of their mean surface energy. The records give the forms so found, but a film with no such start may have missed as much. One-shot gaps are wider than self-consistent ones by 10% in TiO2, 32% in CeO2, and within 5% of them in our other compounds that had both."], "members": [{"member": "body-centred tetragonal (P4₂/mnm), (100) with 6 layers (1.6 nm)", "r²SCAN+rVV10": 5.94, "one-shot HSE06": 6.48}, {"member": "layered hexagonal (P6₃/mmc), (0001) with 6 layers (1.3 nm)", "r²SCAN+rVV10": 5.0, "one-shot HSE06": 5.47, "HSE06": 5.3}, {"member": "rock salt (Fm-3m), (100) with 8 layers (1.7 nm)", "r²SCAN+rVV10": 4.88, "one-shot HSE06": 5.35}, {"member": "rock salt (Fm-3m), (110) with 10 layers (1.5 nm)", "note": "A film that we count as having left this phase is 1.18 J/m² lower in r²SCAN+rVV10. Any faces with which it leaves its phase are passed over, so its faces needn't be those that it has at other thicknesses.", "r²SCAN+rVV10": 5.28, "one-shot HSE06": 5.76}, {"member": "wurtzite (P6₃mc), (0001) with 6 layers (1.6 nm)", "note": "Its faces have over 11 μC/cm² of uncancelled charge. The gap of the film is closed in r²SCAN+rVV10, so electrons may have moved between its faces or into empty states. Its k-mesh is then too coarse, so its energies and the vacuum's step are unsure, and no band edge is given."}, {"member": "wurtzite (P6₃mc), (10-10) with 6 layers (1.7 nm)", "r²SCAN+rVV10": 6.05, "one-shot HSE06": 6.6}, {"member": "wurtzite (P6₃mc), (11-20) with 10 layers (1.6 nm)", "r²SCAN+rVV10": 6.08, "one-shot HSE06": 6.62}, {"member": "zinc blende (F-43m), (110) with 10 layers (1.6 nm)", "r²SCAN+rVV10": 6.13, "one-shot HSE06": 6.68}], "agreement": {"margin": 0.05, "all methods": {"on_each_member's_sign": {"agree": 7, "disagree": 0}, "on_each_pair's_order": {"agree": 19, "disagree": 0, "too_close_to_tell": 2}}, "one-shot HSE06 against r²SCAN+rVV10": {"on_each_member's_sign": {"agree": 7, "disagree": 0}, "on_each_pair's_order": {"agree": 19, "disagree": 0, "too_close_to_tell": 2}, "mean_difference": 0.514, "mean_absolute_difference_as_percent_of_the_mean_size": 9.1, "mean_absolute_difference_in_changes_between_members_as_percent_of_their_mean_size": 6.9}}}, {"quantity": "the mean surface stress, in N/m", "methods_and_checks": ["Single points, in VASP unless another code is named, on r²SCAN+rVV10 structures that the learned potential PET-MAD searched, at 0 K with static nuclei. One-shot HSE06 is HSE06's energy and levels on r²SCAN+rVV10's orbitals, without self-consistency. It hasn't been checked against measurements. A search with twice the effort, from another seed, found a lower form, by over 0.02 J/m², in 0 of 40 bare films that keep their phase. The largest gain was 0.00 J/m², or 0% of their mean surface energy. The records give the forms so found, but a film with no such start may have missed as much."], "members": [{"member": "body-centred tetragonal (P4₂/mnm), (100) with 6 layers (1.6 nm)", "r²SCAN+rVV10": -1.37}, {"member": "layered hexagonal (P6₃/mmc), (0001) with 6 layers (1.3 nm)", "r²SCAN+rVV10": 2.1}, {"member": "rock salt (Fm-3m), (100) with 8 layers (1.7 nm)", "r²SCAN+rVV10": 4.14}, {"member": "rock salt (Fm-3m), (110) with 10 layers (1.5 nm)", "note": "A film that we count as having left this phase is 1.18 J/m² lower in r²SCAN+rVV10. Any faces with which it leaves its phase are passed over, so its faces needn't be those that it has at other thicknesses.", "r²SCAN+rVV10": 1.13}, {"member": "wurtzite (P6₃mc), (0001) with 6 layers (1.6 nm)", "note": "Its faces have over 11 μC/cm² of uncancelled charge. The gap of the film is closed in r²SCAN+rVV10, so electrons may have moved between its faces or into empty states. Its k-mesh is then too coarse, so its energies and the vacuum's step are unsure, and no band edge is given."}, {"member": "wurtzite (P6₃mc), (10-10) with 6 layers (1.7 nm)", "r²SCAN+rVV10": -1.56}, {"member": "wurtzite (P6₃mc), (11-20) with 10 layers (1.6 nm)", "r²SCAN+rVV10": -0.79}, {"member": "zinc blende (F-43m), (110) with 10 layers (1.6 nm)", "r²SCAN+rVV10": -0.53}]}, {"quantity": "the polar shift in the film's middle, as a percentage of the crystal's", "methods_and_checks": ["Single points, in VASP unless another code is named, on r²SCAN+rVV10 structures that the learned potential PET-MAD searched, at 0 K with static nuclei. One-shot HSE06 is HSE06's energy and levels on r²SCAN+rVV10's orbitals, without self-consistency. It hasn't been checked against measurements. A search with twice the effort, from another seed, found a lower form, by over 0.02 J/m², in 0 of 40 bare films that keep their phase. The largest gain was 0.00 J/m², or 0% of their mean surface energy. The records give the forms so found, but a film with no such start may have missed as much."], "members": [{"member": "wurtzite (P6₃mc), (0001) with 6 layers (1.6 nm)", "note": "Its faces have over 11 μC/cm² of uncancelled charge. The gap of the film is closed in r²SCAN+rVV10, so electrons may have moved between its faces or into empty states. Its k-mesh is then too coarse, so its energies and the vacuum's step are unsure, and no band edge is given.", "r²SCAN+rVV10": 89.0}, {"member": "wurtzite (P6₃mc), (10-10) with 6 layers (1.7 nm)", "r²SCAN+rVV10": 100.0}, {"member": "wurtzite (P6₃mc), (11-20) with 10 layers (1.6 nm)", "r²SCAN+rVV10": 100.0}]}]}